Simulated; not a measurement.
{"formula": "NiPt2Ag", "space_group": "R-3m", "property": "surface energy and work function", "of": {"face": "(1 0 -1 1)", "terminations": ["Ag, with Pt at 0.58 Å beneath it as cut", "Pt, with Ni at 0.61 Å beneath it as cut"]}, "method": {"name": "r²SCAN on a slab", "program": "dft", "known_error": "In our r²SCAN tests on four faces of Fe and Ni, work functions were 0.25 to 1.0 eV too low, and Fe's mean surface energy matched measurement; other magnets' are untested."}, "notes": ["The slab was started in the crystal's magnetic order, and no other was tried at the face.", "The surface stress is rough: in our test on one face of a metal, it went from 0.8 to 1.9 N/m with the mesh and the thickness.", "The moments are sizes, for each element's outermost atoms, however deep those lie. Each is within a sphere whose radius is about 0.4 of its atom's shortest bond, so a change in that bond at the face changes the value by that alone.", "The slab's two sides differ, so its energy and stress are their means, and any pair of numbers is in the order of the terminations.", "The slab is bare and stoichiometric. A learned potential (PET-OMat) chose its cut and starting positions, from which r²SCAN relaxed it, with its middle held. A reconstruction may have been missed, and no other thickness was tried.", "The values leave out spin–orbit coupling.", "The remaining notes are on the crystal's structure and ground state.", "r²SCAN can give a metal moments that are too large, or that the real one lacks, and can choose the wrong order."], "structure": {"cell": {"a": 2.765, "c": 26.797}, "sites": [["Ni", "3a", 0, 0, 0], ["Pt", "6c", 0, 0, 0.2573], ["Ag", "3b", 0, 0, 0.5]], "relaxed_in": "r²SCAN", "starting_structure": "a calculated one from the Alexandria database", "slab": {"atoms": 20, "thickness_A": 11.9, "surface_cell": {"a": 2.76, "b": 9.07, "gamma": 98.8}}}, "values": {"mean_surface_energy_J_per_m2": 1.68, "work_function_eV": [4.69, 5.11], "mean_tensile_surface_stress_averaged_over_directions_N_per_m": 2.1, "outer_atoms_move_out_from_slab_middle_A": [{"Ag": 0.11}, {"Pt": -0.13}], "moment_within_spheres_of_topmost_atoms_μB": [{"Ni": 1.19}, {"Ni": 1.22}], "their_moment_within_spheres_in_the_crystal_μB": [{"Ni": 1.11}, {"Ni": 1.11}]}, "ground_state": {"method": "r²SCAN", "program": "dft", "energy_above_hull_meV_per_atom": 20, "magnetic_order": "ferromagnetic"}, "notes_on_the_results": {"notes": ["The cut breaks 16.1 Pt–Pt (2.76 Å), 12.1 Pt–Ag (2.91 Å), 8.1 Ag–Ag (2.76 Å), 8.1 Ni–Ni (2.76 Å) and 8.1 Ni–Pt (2.59 Å) bonds per nm², for the two new faces together.", "Another cut of this face gives 1.76 J/m².", "Another cut of this face gives 1.66 J/m²."]}, "run_times": {"this_property": ["The learned potential PET-OMat, first guess at the structure, which DFT may not use (4 atoms): 9 s on 4 vCPUs (Intel Xeon).", "The learned potential PET-OMat, screening and relaxations of candidate slabs, 3 runs (at most 96 atoms): from 20 s (1 face) to 2.4 min (13 faces) on 16 vCPUs (AMD EPYC), summing to 3.4 min.", "r²SCAN relaxation in a fixed cell, 5 runs (spin-polarised, cell with vacuum): from 14 s (8 atoms, 196 k-points, 3 steps) to 4.8 min (40 atoms, 42 k-points, 4 steps) on 16 vCPUs (Intel Xeon), summing to 15 min.", "r²SCAN single point, 4 runs (spin-polarised): from 66 s (8 atoms, 400 k-points, cell with vacuum) to 3.0 min (4 atoms, 3,480 k-points) on 4 vCPUs (Intel Xeon), summing to 8.0 min.", "r²SCAN single point, 5 runs (spin-polarised): from 98 s (20 atoms, 120 k-points, cell with vacuum) to 7.1 min (40 atoms, 80 k-points, cell with vacuum) on 16 vCPUs (Intel Xeon), summing to 22 min.", "Together these used 11 vCPU-hours.", "These runs were for 5 cuts of its faces together."]}}